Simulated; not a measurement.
{"formula": "Ca2Rh3PtSi4", "space_group": "P-4m2", "property": "plasma frequency and Fermi velocity", "method": {"name": "r²SCAN", "program": "The DFT code and BoltzTraP2 26.3.1", "known_error": "In our tests on 28 metals, its plasma frequencies missed the measured ones by 13% in the median and were mostly too high, most of all in the magnets Fe and FeSn, at 1.7 and 2.6 times the measured."}, "notes": ["BoltzTraP2 interpolated the bands from 765 irreducible k-points. The sums over the Fermi surface are at 300 K, without spin–orbit coupling. The plasma frequency is Drude's, unscreened. All electrons are taken to have one mean free path λ, which isn't calculated. Correlations that make electrons heavier are left out."], "structure": {"cell": {"a": 4.076, "c": 10.065}, "sites": [["Ca", "2g", 0, 0.5, 0.2557], ["Rh", "1a", 0, 0, 0], ["Rh", "2g", 0, 0.5, 0.6273], ["Pt", "1b", 0.5, 0.5, 0], ["Si", "1c", 0.5, 0.5, 0.5], ["Si", "1d", 0, 0, 0.5], ["Si", "2g", 0, 0.5, 0.8672]], "relaxed_in": "r²SCAN", "starting_structure": "a calculated one from the Alexandria database"}, "values": {"plasma_frequency_eV": 4.12, "rms_fermi_velocity_1e5_m_per_s": 4.27, "resistivity_times_mean_free_path_1e-16_ohm_m2": 13.8, "lowest_plasma_frequency_eV": 2.91, "highest_plasma_frequency_eV": 4.61, "resistivity_times_mean_free_path_along_best_axis_1e-16_ohm_m2": 11.4, "resistivity_times_mean_free_path_along_worst_axis_1e-16_ohm_m2": 24.2}, "ground_state": {"method": "r²SCAN", "program": "dft", "energy_above_hull_meV_per_atom": 89, "magnetic_order": "none"}, "notes_on_the_results": {"notes": ["The plasma frequency is 4.61 eV in the ab plane and 2.91 along c, with a root mean square of 4.12. On their own k-mesh, these sums have 0.60 states per eV and atom at the Fermi level.", "The resistivity times λ is 11.4 × 10⁻¹⁶ Ω m² in the ab plane and 24.2 along c, with a harmonic mean of 13.8."]}, "run_times": {"this_property": ["r²SCAN single point with band energies (10 atoms, 256 k-points, bands at 56 k-points): 24 s on 4 vCPUs (Intel Xeon).", "r²SCAN single point with band energies, 6 runs (10 atoms, 256 k-points): from 12 s (bands at 135 k-points) to 26 s (bands at 320 k-points) on 16 vCPUs (AMD EPYC), summing to 1.9 min.", "BoltzTraP2, band interpolation and Boltzmann transport, 4 runs (10 atoms, 8 bands): from 5 s (56 irreducible k-points) to 11 s (765 irreducible k-points) on 4 vCPUs (AMD EPYC), summing to 31 s.", "Together these used 35 vCPU-minutes."]}}